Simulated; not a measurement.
{"formula": "Ca4SiN4", "space_group": "P2_1/c", "property": "point defect", "of": {"defect": "Sm on Ca's site", "site": ["Ca", "4e", 0.0459, 0.0805, 0.3787]}, "method": {"name": "HSE06 supercell at one k-point, with the atoms held where r²SCAN left them after a search in PBEsol, and corrected for its size, with the 4f electrons of Sm held in the core, as many as Sm³⁺ has", "program": "VASP 6.6.1, with our DFT code for the band gap and the permittivities, and pydefect 0.10.1 for the correction", "known_error": "This sort of defect wasn't checked systematically, but donors' levels deeper than 0.1 eV were 0.3 eV from measured ones on average, and anion vacancies' 0.5 eV; any level at which the 4f shell of Sm gains or loses an electron is missing, and so is any charge that needs one."}, "notes": ["Only the nearest neighbours are listed, so longer bonds may be left out.", "The remaining notes are on the crystal's structure and ground state.", "The gap in r²SCAN is typically 20 to 30% too narrow, by our tests."], "caution": "Some of these results are doubtful; see the notes after them.", "values": {"host_band_gap_eV": 2.46, "stable_charges": [1, 0], "transition_levels": [{"charges": "+1/0", "above_valence_band_eV": 2.43, "below_conduction_band_eV": 0.03, "kind": "shallow donor"}]}, "structure": {"cell": {"a": 9.138, "b": 5.958, "c": 10.952, "beta": 116.29}, "sites": [["Ca", "4e", 0.0459, 0.0805, 0.3787], ["Ca", "4e", 0.149, 0.0776, 0.154], ["Ca", "4e", 0.3548, 0.6514, 0.2317], ["Ca", "4e", 0.4194, 0.244, 0.4563], ["Si", "4e", 0.233, 0.6464, 0.4516], ["N", "4e", 0.0941, 0.7458, 0.5114], ["N", "4e", 0.1626, 0.0684, 0.8256], ["N", "4e", 0.3001, 0.621, 0.8885], ["N", "4e", 0.3984, 0.5306, 0.6047]], "relaxed_in": "r²SCAN", "starting_structure": "a measured one from the Crystallography Open Database"}, "ground_state": {"method": "r²SCAN", "program": "our DFT code", "energy_above_hull_meV_per_atom": 0, "magnetic_order": "none"}, "notes_on_the_results": {"notes": ["Charges from +1 to −1 were calculated, in a supercell of 72 atoms whose images lie 10.9 Å apart. There, at one mean-value k-point, away from Γ, VASP relaxed twelve defect structures with PBEsol, and then, with r²SCAN, the best at each charge that the defect held. A relaxation stops, often at its first step in the second functional, once it is predicted to gain under 4 meV more in the first or 8 meV in the second, and that gain is counted. One that runs out of steps may have up to 50 meV left. The size correction (after Kumagai and Oba) uses a static permittivity of 13.2 to 17.7 by axis. Of three sites it is on the one that is lowest at a charge of +1, by 0.29 and 0.32 eV in PBEsol. Its other charges were started only there, and on another site its levels may differ. Of the four sites that Ca has, only three were calculated.", "VASP then ran HSE06 on two of the defect's structures and on the perfect cell, with the atoms held. Those are the states that were stable in r²SCAN or might become so, and the hybrid hasn't tested any other charge. The valence-band top is the perfect cell's highest level, moved by r²SCAN's step from its k-point to the true top, and the gap of 2.5 eV is HSE06's by our DFT code.", "As the Fermi level rises through the gap, the defect's charge goes from +1 to 0. (+1/0) is shallow: no deeper state of its electron was found, and a hydrogen-like model with a calculated band mass of 0.53 free-electron masses binds it by roughly 0.033 eV. No negative state was found to be stable in the gap.", "Counting from the valence-band top, the study from r²SCAN's energies, in the same gap, has (+1/0) shallow, about 0.033 eV from the conduction-band bottom by a hydrogen-like model.", "At a charge of +1, it has 5 N at 2.31 to 2.56 Å, where Ca had 5 N at 2.35 to 2.57 Å.", "In HSE06 some of the charge is in a band at a charge of 0, so that state is left out.", "The 4f electrons of Sm are held in the core, so any band edge, level or trapping that they would bring is left out. At a charge of −1 the extra electrons spread widely from each of the search's usual starting structures that settled in PBEsol, whose conduction band lies too low. So four distorted starting structures were relaxed again at a k-point where that band lies 0.34 eV higher. None gave a settled structure with those electrons localised in the gap. A DX centre isn't ruled out.", "These further numbers aren't settled. A state at a charge of 0 isn't counted, since some of the charge is in a band. If it is counted, then by HSE06's own states, at +1 and 0, (+1/0) lies 0.04 eV below the conduction-band bottom. The energy of so spread an electron depends on the cell. At its one k-point, the perfect crystal's lowest empty level lies 0.32 eV above the conduction-band bottom, and the electron gains up to 0.12 eV by exchange with itself.", "A shallow level's depth isn't the hybrid's own, since the model takes its mass and permittivity from the study in r²SCAN. HSE06 often makes so wide a gap too narrow, by a few tenths of an eV or, in the widest, by over 2 eV, so levels may lie further from one edge or both than is given, and one just inside the true gap may be missed.", "The remaining notes are on the crystal's structure and ground state.", "Learned potentials relaxed some other structures of this formula and put them higher, and DFT didn't calculate them, so one may still be lower."]}, "run_times": {"this_property": ["Our DFT code, r²SCAN single point (36 atoms, 24 k-points): 13 s on 4 vCPUs (Intel Xeon 6975P-C).", "Our DFT code, HSE06 single point (36 atoms, 24 k-points): 2.1 min on 32 vCPUs (AMD EPYC).", "Our DFT code, r²SCAN single point with band energies (36 atoms, 50 k-points, bands at 4 k-points): 9 s on 16 vCPUs (AMD EPYC).", "Our DFT code, r²SCAN DFPT Γ-point phonons, permittivity and Born charges with their ground state (36 atoms, 36 k-points, further k-points of its own for the field's response): 1.9 min on 16 vCPUs (AMD EPYC).", "pydefect, finite-size charge corrections, 12 runs: 2 s each on 4 vCPUs, summing to 24 s.", "Its runs, timed or not, include those on the perfect crystal, and the semilocal search for the defect's structures."]}}